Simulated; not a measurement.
{"formula": "CrTi3Te6", "space_group": "R-3", "property": "orbital make-up of the electronic states", "method": {"name": "r²SCAN, with Löwdin's projections of the states", "program": "our DFT code", "known_error": "In our tests on 61 crystals, our DFT code and VASP agreed within 0.05 eV on a centre and 1 point on a share nine times in ten, but another choice of orbitals often changes a share by 10 to 60% of itself, and typically moves a centre by 0.1 eV, or by 0.3 for an early metal's d and 0.7 for a metal's p."}, "notes": ["Our DFT code projects the states on free atoms' orbitals, made orthogonal by Löwdin's method, and our own script averages over energy, so counts and shares are approximate.", "A shell's centre is the mean energy of the middle 80% of its filled states, over all its element's atoms, and its marks are the means around their 10% and 90% points. Its count includes its share of the bonds, so a formally empty shell has one too.", "Energies are from the Fermi level, and states are counted down to −17 eV. A shell may have gaps between its marks, so its centre is a mean and needn't be a level. Weight in a distant band can pull a mark far out, and the centre too.", "Densities of states are of both spins, and are converged to about 5%, except beside narrow peaks and in dips. Those at the Fermi level are averaged over about 0.1 eV, so beside a steep edge they take in its tail.", "The rest of the states lies in shells that aren't named, such as most elements' outer s, or in no orbital, as between the atoms. Most metals' empty p shells aren't projected on, so their neighbours' counts and shares take in part of that weight.", "These states are calculated without spin–orbit coupling, which would split Te 5p.", "The remaining notes are on the crystal's structure and ground state.", "r²SCAN can give a metal moments that are too large, or that the real one lacks, and can choose the wrong order."], "caution": "The crystal's structure or ground state is in some doubt; see the notes after the results.", "values": {"filled_shells": {"Cr 3d": {"electrons_per_atom": 4.9, "centre_eV": -2.33, "lower_mark_eV": -4.2, "upper_mark_eV": -0.9}, "Ti 3d": {"electrons_per_atom": 2.8, "centre_eV": -2.25, "lower_mark_eV": -5.6, "upper_mark_eV": -0.3}, "Te 5s": {"electrons_per_atom": 1.8, "centre_eV": -11.6, "lower_mark_eV": -12.3, "upper_mark_eV": -9.5}, "Te 5p": {"electrons_per_atom": 4.5, "centre_eV": -3.24, "lower_mark_eV": -5.0, "upper_mark_eV": -1.5}}, "states_at_the_fermi_level_per_eV_per_atom": 0.57, "mean_states_per_eV_per_atom_in_ranges_from_the_fermi_level": {"−1.5 to 0 eV": 0.43, "−0.3 to 0 eV": 0.4, "0 to 0.3 eV": 0.69, "0 to 1.5 eV": 0.92}, "shares_at_the_fermi_level_percent": {"Ti 3d": 65, "Te 5p": 17, "Cr 3d": 11, "Te 5s": 3, "the rest": 3}, "states_at_the_fermi_level_per_eV_per_atom_of_its_element": {"Cr 3d": 0.65, "Ti 3d": 1.24, "Te 5s": 0.028, "Te 5p": 0.16}}, "structure": {"cell": {"a": 6.753, "c": 19.907}, "sites": [["Cr", "3a", 0, 0, 0], ["Ti", "3b", 0, 0, 0.5], ["Ti", "6c", 0, 0, 0.1663], ["Te", "18f", -0.0008, 0.3359, 0.9175]], "relaxed_in": "r²SCAN", "starting_structure": "a calculated one from the Open Quantum Materials Database"}, "ground_state": {"method": "r²SCAN", "program": "our DFT code", "energy_above_hull_meV_per_atom": 12, "magnetic_order": "ferromagnetic"}, "notes_on_the_results": {"notes": ["Within 1.5 eV of the Fermi level the density of states, per eV and atom and averaged over about 0.1 eV, is highest (1.46) at +0.85 eV. It stays above half of that from +0.38 to +1.08 eV. Within 1.5 eV of the Fermi level it is lowest (0.32) at −0.95 eV.", "The remaining notes are on the crystal's structure and ground state.", "The Cr and Ti ions lie on a symmetry axis and, by a rough count from the net moment, may have their d level partly filled. Uniform strains that split it led to no clearly lower state, but no run started from a Jahn–Teller distortion that alternates from ion to ion. So r²SCAN could have missed a gap that needs such a distortion, or an order of the orbitals or charges."]}, "run_times": {"this_property": ["Our DFT code, r²SCAN single point with density of states (10 atoms, 7×7×7 k-mesh, 12×12×12 k-mesh for the density of states, spin-polarised): 93 s on 16 vCPUs (AMD EPYC)."]}}